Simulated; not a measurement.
{"formula": "Mn2TiGa", "space_group": "Fm-3m", "property": "optical response and colour of a metal", "method": {"name": "r²SCAN", "program": "dft", "known_error": "In our tests on 21 metals, its reflectance near 633 nm missed the measured one by 4 percentage points in the median, but by 19 to 28 in copper, TiN and AuAl₂, and in an earlier test by 38 in VN."}, "notes": ["The spectrum is that of independent particles, without local fields or spin–orbit coupling. The free electrons' damping isn't calculated, but taken as 0.1 eV. The transitions between bands are smeared by 0.1 eV, and their lifetimes, which would smooth peaks and dips, are left out.", "A reflectance is a flat surface's at normal incidence, and the colour is that of its mirror reflection in daylight. They and ε are means over polarisations. The film is free-standing and has that mean ε, and the sunlight is AM1.5G. The sphere is far smaller than the wavelength, and a value for a range is a mean over photon energy. The dip is the lowest clear local minimum from 390 to 750 nm, and its place is only rough.", "These are the figures of the magnetic order that is given, and can change much with that order. The plasma energy and colour can be far off if the moments are false.", "The lowest plasmon is taken as the first energy at which ε₁ rises through zero with an ε₂ under 2, or under 5 if that zero is sharp. The strongest peak of energy loss can lie far higher.", "The remaining notes are on the crystal's structure and ground state.", "r²SCAN can give a metal moments that are too large, or that the real one lacks, and can choose the wrong order.", "r²SCAN's large moments on Mn made several metals' volumes over 5% too large in our tests."], "values": {"unscreened_plasma_energy_of_free_electrons_eV": 5.23, "lowest_plasmon_eV": 7.22, "interband_onset_eV": null, "reflectance_percent": {"450 nm": 43, "550 nm": 49, "633 nm": 55, "650 nm": 55}, "permittivity_at_633_nm": {"ε1": -2.8, "ε2": 17}, "dip_in_reflectance": {"wavelength_nm": 420, "reflectance_percent": 42}, "interband_ε2": {"0.5 eV": 19, "0.75 eV": 26, "1 eV": 31, "1.25 eV": 19, "1.5 eV": 23, "2 eV": 16, "3 eV": 12, "5 eV": 10}, "plasmonic_quality_−ε1/ε2_at_633_nm": 0.16, "colour_CIELAB": {"L*": 76, "a*": 2, "b*": 7, "C*": 7}, "sunlight_absorbed_by_an_opaque_piece_percent": 43, "daylight_through_a_10_nm_film_percent": 30, "absorption_of_a_small_sphere_in_water_um2_per_um3": {"400 to 700 nm": 18, "700 to 1350 nm": 6.0}, "mean_interband_ε2_from_800_to_2500_nm": 24}, "structure": {"cell": {"a": 6.108}, "sites": [["Mn", "8c", 0.25, 0.25, 0.25], ["Ti", "4a", 0, 0, 0], ["Ga", "4b", 0.5, 0.5, 0.5]], "relaxed_in": "r²SCAN", "starting_structure": "a calculated one from the Open Quantum Materials Database"}, "ground_state": {"method": "r²SCAN", "program": "dft", "energy_above_hull_meV_per_atom": 15, "magnetic_order": "ferrimagnetic"}, "notes_on_the_results": {"notes": ["The mean ε₁ first rises through zero at 1.40 eV, but with an ε₂ of 20 that is too damped to count as a plasmon. The lowest zero that is sharp, or has little loss, is the plasmon at 7.22 eV.", "Up to 8 eV, the mean ε₂ of the transitions between bands has local peaks of 36 at 0.9 eV, 15 at 3.8 eV and 10 at 5.0 eV. It is already over 1 at 0.3 eV, the lowest energy that is looked at, so no onset is given. A clear window, in which it stays under 1 just above the plasmon, is looked for only where the plasmon lies under 5 eV.", "Between 0.5 and 5 eV, a small sphere of it in water absorbs with its most prominent peak at 4.54 eV, where its cross-section for each volume is 55 μm² per μm³ and ε is −0.86 + 8.0i. The sphere's plasmon needs ε₁ near −3.5 and a small ε₂."]}, "run_times": {"this_property": ["r²SCAN single point with independent-particle optics (4 atoms, 16×16×16 k-mesh, 65 bands, k·p interpolation between the k-points, spin-polarised): 1.7 min on 4 vCPUs (Intel Xeon)."]}}